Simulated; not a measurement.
{"formula": "Sr2IrPd3Sb4", "space_group": "P-4m2", "property": "relaxed structure and formation energy", "method": {"name": "r²SCAN", "program": "dft", "known_error": "On compounds other than oxides and halides in our tests, it missed measured formation enthalpies by 0.06 eV per atom and volumes by 1.6% on average. Its competing phases and elements may have used any of our builds. Put on one zero, their energies agreed within 0.13 meV per atom in nine of ten, but about one magnetic run in fifty ended in another state."}, "notes": ["A learned potential took the relaxation's first steps, and DFT finished it. No distortion of lower symmetry was looked for, except any that an order of spins or orbitals brings, so the crystal may be unstable against one.", "The values with spin–orbit coupling rest on a further run, with no atom moved. All the others leave it out.", "The hull is built from a list of measured and predicted phases of these elements, in the same method. Most of those were relaxed by a learned potential and then loosely by DFT, which in a few left the potential's cell as it was.", "In our tests the cohesive energies of 22 transition metals missed by 0.4 eV per atom on average, and a compound carries its elements' errors in proportion.", "The states at the Fermi level are averaged over about 0.1 eV.", "A label such as Pd1 counts that element's sites, in the structure's order.", "Our list of phases has no other structure of this formula, so none was compared."], "values": {"formation_energy_eV_per_atom": -0.738, "energy_above_hull_meV_per_atom": 46, "cohesive_energy_eV_per_atom": 4.06, "band_gap_eV": 0.0, "states_at_fermi_level_per_eV_per_atom": 0.53, "unenhanced_sommerfeld_coefficient_mJ_per_K2_per_mol_of_atoms": 1.25, "density_g_per_cm3": 8.4, "volume_Å3_per_atom": 23.22, "magnetic_order": "none", "formation_energy_with_spin_orbit_eV_per_atom": -0.731, "band_gap_with_spin_orbit_eV": 0.0, "states_at_fermi_level_with_spin_orbit_per_eV_per_atom": 0.54, "dimensions_of_bonding": 3, "is_polar": false, "nearest_neighbours_Å": {"Pd–Sb": 2.64, "Ir–Sb": 2.67, "Sr–Ir": 3.5}, "neighbours": {"Sr": "2 Ir at 3.50 Å, 6 Pd (2 at 3.50 and 4 at 3.55 Å) and 8 Sb (4 at 3.54 and 4 at 3.60 Å) [1 more Sb at 3.91 Å]", "Ir": "4 Sb at 2.67 Å, 4 Pd at 3.29 Å and 4 Sr at 3.50 Å", "Pd1": "4 Sb at 2.67 Å, 4 Ir at 3.29 Å and 4 Sr at 3.50 Å", "Pd2": "5 Sb (1 at 2.64 and 4 at 2.72 Å) and 4 Sr at 3.55 Å", "Sb1 and Sb2": "4 Pd at 2.72 Å, 4 Sb at 3.29 Å and 4 Sr at 3.60 Å [distorted cuboctahedron]", "Sb3": "3 Pd (1 at 2.64 and 2 at 2.67 Å), 2 Ir at 2.67 Å and 4 Sr at 3.54 Å [1 more Sr at 3.91 Å]"}, "lowest_mixture_of_other_formulas": [{"formula": "SrPdSb", "space_group": "P-6m2", "share_of_atoms": 0.45, "formation_energy_eV_per_atom": -1.013, "structure_is_by_analogy": true}, {"formula": "SrPd3Sb2", "space_group": "C2/m", "share_of_atoms": 0.3, "formation_energy_eV_per_atom": -0.769, "structure_is_from": "Alexandria"}, {"formula": "IrSb2", "space_group": "P2_1/c", "share_of_atoms": 0.225, "formation_energy_eV_per_atom": -0.434, "structure_is_from": "the Materials Project"}, {"formula": "Ir", "share_of_atoms": 0.025}], "energy_above_that_mixture_meV_per_atom": 46}, "structure": {"cell": {"a": 4.654, "c": 10.717}, "sites": [["Sr", "2g", 0, 0.5, 0.2434], ["Ir", "1a", 0, 0, 0], ["Pd", "1b", 0.5, 0.5, 0], ["Pd", "2g", 0, 0.5, 0.6316], ["Sb", "1c", 0.5, 0.5, 0.5], ["Sb", "1d", 0, 0, 0.5], ["Sb", "2g", 0, 0.5, 0.8784]], "relaxed_in": "r²SCAN", "before_relaxation": {"source": "a calculated one from the Alexandria database", "space_group": "P-4m2", "cell": {"a": 4.663, "c": 10.88}, "sites": [["Sr", "2g", 0, 0.5, 0.2412], ["Ir", "1a", 0, 0, 0], ["Pd", "1b", 0.5, 0.5, 0], ["Pd", "2g", 0, 0.5, 0.6331], ["Sb", "1c", 0.5, 0.5, 0.5], ["Sb", "1d", 0, 0, 0.5], ["Sb", "2g", 0, 0.5, 0.8772]]}}, "notes_on_the_results": {"notes": ["The formation energy is relative to fcc Sr (ferromagnetic in r²SCAN, unlike the real metal; the moments lower that metal by about 8 meV per Sr atom), fcc Ir, fcc Pd (ferromagnetic in r²SCAN, unlike the real metal; the moments lower that metal by about 10 meV per Pd atom) and rhombohedral Sb.", "No lower state came from starting with parallel or opposed spins."]}, "run_times": {"relaxation_and_ground_state": ["The learned potential PET-MAD, first guess at the structure, which DFT may not use (10 atoms): 10 s on 4 vCPUs (AMD EPYC).", "r²SCAN single point, 6 runs (10 atoms): from 16 s (144 k-points, light settings) to 23 s (384 k-points) on 4 vCPUs (AMD EPYC), summing to 2.0 min.", "r²SCAN single point, 3 runs (20 atoms, 72 k-points, spin-polarised, light settings): 14 to 23 s each on 16 vCPUs (AMD EPYC), summing to 53 s.", "r²SCAN relaxation (10 atoms, 192 k-points, 5 steps): 13 s on 16 vCPUs (AMD EPYC).", "r²SCAN single point with band energies (10 atoms, 196 k-points, bands at 111 k-points): 15 s on 16 vCPUs (AMD EPYC).", "r²SCAN single point with density of states (10 atoms, 147 k-points, 1,176-point k-mesh for the density of states): 18 s on 16 vCPUs (AMD EPYC).", "r²SCAN+SOC single point with density of states (10 atoms, 147 k-points, 1,176-point k-mesh for the density of states): 50 s on 16 vCPUs (AMD EPYC).", "Together these used 48 vCPU-minutes."]}}